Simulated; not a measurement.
{"formula": "Ca2Ir4CuGe3", "space_group": "P-4m2", "property": "orbital make-up of the electronic states", "method": {"name": "r²SCAN, with Löwdin's projections of the states", "program": "our DFT code", "known_error": "In our tests on 61 crystals, our DFT code and VASP agreed within 0.05 eV on a centre and 1 point on a share nine times in ten, but another choice of orbitals often changes a share by 10 to 60% of itself, and typically moves a centre by 0.1 eV, or by 0.3 for an early metal's d and 0.7 for a metal's p."}, "notes": ["Our DFT code projects the states on free atoms' orbitals, made orthogonal by Löwdin's method, and our own script averages over energy, so counts and shares are approximate.", "A shell's centre is the mean energy of the middle 80% of its filled states, over all its element's atoms, and its marks are the means around their 10% and 90% points. Its count includes its share of the bonds, so a formally empty shell has one too.", "Energies are from the Fermi level, and states are counted down to −12 eV, or −17 for Ge 4s and Ge 4p. A shell may have gaps between its marks, so its centre is a mean and needn't be a level. Weight in a distant band can pull a mark far out, and the centre too.", "Densities of states are of both spins, and are converged to about 5%, except beside narrow peaks and in dips. Those at the Fermi level are averaged over about 0.1 eV, so beside a steep edge they take in its tail.", "The rest of the states lies in shells that aren't named, such as most elements' outer s, or in no orbital, as between the atoms. Most metals' empty p shells aren't projected on, so their neighbours' counts and shares take in part of that weight.", "The empty d shell of Ca is projected on for the shares, and not for the counts.", "The d shell of Ca is wide enough to take in part of the neighbours' states, so its weight at the Fermi level can be too high.", "These states are calculated without spin–orbit coupling, which would split Ir 5d."], "values": {"filled_shells": {"Ir 5d": {"electrons_per_atom": 8.3, "centre_eV": -2.83, "lower_mark_eV": -5.1, "upper_mark_eV": -1.1}, "Cu 3d": {"electrons_per_atom": 9.7, "centre_eV": -2.85, "lower_mark_eV": -4.1, "upper_mark_eV": -1.2}, "Ge 4s": {"electrons_per_atom": 1.5, "centre_eV": -9.6, "lower_mark_eV": -10.8, "upper_mark_eV": -4.2}, "Ge 4p": {"electrons_per_atom": 3.0, "centre_eV": -4.16, "lower_mark_eV": -6.1, "upper_mark_eV": -1.2}}, "states_at_the_fermi_level_per_eV_per_atom": 0.34, "mean_states_per_eV_per_atom_in_ranges_from_the_fermi_level": {"−1.5 to 0 eV": 0.69, "−0.3 to 0 eV": 0.36, "0 to 0.3 eV": 0.34, "0 to 1.5 eV": 0.38}, "shares_at_the_fermi_level_percent": {"Ir 5d": 43, "Ge 4p": 22, "Ca 3d": 12, "Cu 3d": 6, "Ge 4s": 4, "the rest": 13}, "states_at_the_fermi_level_per_eV_per_atom_of_its_element": {"Ca 3d": 0.2, "Ir 5d": 0.37, "Cu 3d": 0.21, "Ge 4s": 0.05, "Ge 4p": 0.25}}, "structure": {"cell": {"a": 4.158, "c": 10.184}, "sites": [["Ca", "2g", 0, 0.5, 0.2551], ["Ir", "1a", 0, 0, 0], ["Ir", "1b", 0.5, 0.5, 0], ["Ir", "2g", 0, 0.5, 0.6332], ["Cu", "1c", 0.5, 0.5, 0.5], ["Ge", "1d", 0, 0, 0.5], ["Ge", "2g", 0, 0.5, 0.87]], "relaxed_in": "r²SCAN", "starting_structure": "a calculated one from the Alexandria database"}, "ground_state": {"method": "r²SCAN", "program": "our DFT code", "energy_above_hull_meV_per_atom": 35, "magnetic_order": "none"}, "notes_on_the_results": {"notes": ["Within 1.5 eV of the Fermi level the density of states, per eV and atom and averaged over about 0.1 eV, is highest (1.46) at −1.20 eV. It stays above half of that from −2.38 to −1.02 eV, which reaches beyond those 1.5 eV. Within 1.5 eV of the Fermi level it is lowest (0.32) at +1.10 eV."]}, "run_times": {"this_property": ["Our DFT code, r²SCAN single point with density of states, 2 runs (10 atoms, 324 k-points, 1,792-point k-mesh for the density of states): 57 to 67 s each on 16 vCPUs (Intel Xeon).", "Of these, the runs added for the analysis of the shells (methods run: r²SCAN) used 15 vCPU-minutes.", "Of these, the runs added for the analysis of the Fermi level (methods run: r²SCAN) used 18 vCPU-minutes.", "A calculation may also rest on runs that weren't added for it."]}}